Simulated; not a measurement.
{"formula": "Ni5Zn4", "space_group": "I4/mmm", "property": "relaxed structure and formation energy", "method": {"name": "r²SCAN", "program": "dft", "known_error": "On magnetic metals in our tests, it missed measured formation enthalpies by 0.08 eV per atom and volumes by 2% on average. Its competing phases and elements may have used any of our builds. Put on one zero, their energies agreed within 0.13 meV per atom in nine of ten, but about one magnetic run in fifty ended in another state."}, "notes": ["A learned potential took the relaxation's first steps, and DFT finished it. No distortion of lower symmetry was looked for, except any that an order of spins or orbitals brings, so the crystal may be unstable against one.", "The hull is built from a list of measured and predicted phases of these elements, in the same method. Most of those were relaxed by a learned potential and then loosely by DFT, which in a few left the potential's cell as it was.", "In our tests the cohesive energies of 22 transition metals missed by 0.4 eV per atom on average, and a compound carries its elements' errors in proportion.", "The states at the Fermi level are averaged over about 0.1 eV.", "A label such as Ni1 counts that element's sites, in the structure's order.", "The formation energy is relative to ferromagnetic fcc Ni and hcp Zn.", "Our list of phases has no other structure of this formula, so none was compared."], "caution": "Some of these results are doubtful; see the notes after them.", "structure": {"cell": {"a": 7.553, "c": 3.662}, "sites": [["Ni", "2a", 0, 0, 0], ["Ni", "8h", 0.3352, 0.3352, 0], ["Zn", "8i", 0.3173, 0, 0]], "relaxed_in": "r²SCAN", "before_relaxation": {"source": "a calculated one from the Alexandria database", "space_group": "I4/mmm", "cell": {"a": 7.686, "c": 3.696}, "sites": [["Ni", "2a", 0, 0, 0], ["Ni", "8h", 0.3351, 0.3351, 0], ["Zn", "8i", 0.3164, 0, 0]]}}, "values": {"formation_energy_eV_per_atom": -0.153, "energy_above_hull_meV_per_atom": 72, "cohesive_energy_eV_per_atom": 3.39, "band_gap_eV": 0.0, "states_at_fermi_level_per_eV_per_atom": 0.56, "unenhanced_sommerfeld_coefficient_mJ_per_K2_per_mol_of_atoms": 1.33, "density_g_per_cm3": 8.82, "volume_Å3_per_atom": 11.6, "magnetic_order": "ferromagnetic", "kind_of_order_is_decided_in_this_method": false, "net_moment_μB_per_formula_unit": 0.6, "dimensions_of_bonding": 3, "is_polar": false, "nearest_neighbours_Å": {"Ni–Zn": 2.4, "Ni–Ni": 2.49}, "neighbours": {"Ni1": "4 Zn at 2.40 Å and 8 Ni at 2.54 Å [cuboctahedron]", "Ni2": "6 Ni (2 at 2.49, 2 at 2.54 and 2 at 2.58 Å) and 6 Zn (4 at 2.50 and 2 at 2.53 Å) [cuboctahedron]", "Zn": "7 Ni (1 at 2.40, 4 at 2.50 and 2 at 2.53 Å) and 5 Zn (4 at 2.68 and 1 at 2.76 Å) [cuboctahedron]"}, "lowest_mixture_of_other_formulas": [{"formula": "NiZn", "space_group": "P4/mmm", "share_of_atoms": 0.889, "formation_energy_eV_per_atom": -0.254, "structure_is_from": "the Materials Project"}, {"formula": "Ni", "share_of_atoms": 0.111}], "energy_above_that_mixture_meV_per_atom": 72}, "notes_on_the_results": {"notes": ["The relaxed crystal is itself among the listed phases, one from Alexandria.", "The magnetic order is undecided, since the lowest states are too close to rank with confidence. DFT often gives a metal weak moments that the real one lacks, so this one's may not be real."]}, "run_times": {"relaxation_and_ground_state": ["The learned potential PET-OMat, first guess at the structure, which DFT may not use (9 atoms): 9 s on 4 vCPUs (Intel Xeon).", "r²SCAN single point, 12 runs: from 8 s (9 atoms, 320 k-points, light settings) to 27 s (9 atoms, 320 k-points, spin-polarised, light settings) on 4 vCPUs, summing to 3.7 min.", "r²SCAN single point, 3 runs (spin-polarised): from 11 s (18 atoms, 180 k-points, light settings) to 14 s (9 atoms, 1,029 k-points) on 16 vCPUs (AMD EPYC), summing to 39 s.", "r²SCAN relaxation, 2 runs (9 atoms, 5 steps): 10 s (1,029 k-points) and 11 s (360 k-points, spin-polarised) on 16 vCPUs (AMD EPYC).", "r²SCAN single point with band energies (9 atoms, 1,029 k-points, bands at 229 k-points, spin-polarised): 21 s on 16 vCPUs (AMD EPYC).", "Together these used 37 vCPU-minutes."]}}